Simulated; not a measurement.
{"formula": "RbNiCl3", "space_group": "P6_3/mmc", "property": "electronic permittivity and Born charges", "method": {"name": "HSE06 perturbation theory, with the ions held, on the structure from r²SCAN+U (U = 2.4 eV on Ni), in its magnetic order and averaged over that order's domains", "program": "dft", "known_error": "In our tests of HSE06 on 15 magnetic insulators, beside four in which it gave no value or didn't finish, the electronic permittivity was typically 6% from the measured one, and no crystal's mean error was much over 10%, except in two compounds of Eu, whose values were 20 and 51% too high."}, "notes": ["The indices and the reflectance, at normal incidence, hold well below the gap and above the vibrations, and the polarisability is by Clausius and Mossotti's relation. A single permittivity is a mean over directions, and the single index and the reflectance follow from the mean electronic permittivity. The principal indices are listed lowest first, and the birefringence is their spread.", "Tensors have x along a and y in the plane of a and b, and a Born tensor is that of the atom at its site's listed position, with a row for each direction of the field.", "The structure's stability wasn't tested in HSE06.", "The remaining notes are on the crystal's structure and ground state.", "In our tests on five chlorides and bromides, the gap in r²SCAN with a U was up to 1.5 eV too narrow.", "r²SCAN+U can choose the wrong magnetic order, or give one to a crystal that really has none."], "values": {"electronic_permittivity": 2.9, "refractive_index": 1.7, "principal_refractive_indices": [1.671, 1.671, 1.762], "birefringence": 0.09, "reflectance_below_the_gap": 0.067, "electronic_polarisability_Å3_per_formula_unit": 11.6, "electronic_permittivity_tensor": [[2.79, 0, 0], [0, 2.79, 0], [0, 0, 3.1]], "born_charges_e": [{"site": "Rb", "mean": 1.34, "tensor": [[1.39, 0, 0], [0, 1.39, 0], [0, 0, 1.24]]}, {"site": "Ni", "mean": 1.79, "tensor": [[1.46, 0, 0], [0, 1.46, 0], [0, 0, 2.45]]}, {"site": "Cl", "mean": -1.04, "tensor": [[-0.65, 0, 0], [0, -1.25, 0], [0, 0, -1.23]]}]}, "structure": {"cell": {"a": 6.997, "c": 5.928}, "sites": [["Rb", "2c", "1/3", "2/3", 0.25], ["Ni", "2a", 0, 0, 0], ["Cl", "6h", 0.8425, 0.685, 0.25]], "relaxed_in": "r²SCAN+U (U = 2.4 eV on Ni)", "starting_structure": "a measured one from the Crystallography Open Database"}, "measured": ["The measured refractive index is 1.796, for light polarised along c (Swanson et al., NBS Monograph 25, Section 6, 1968).", "The measured refractive index is 1.693, for light polarised in the basal plane (Swanson et al., NBS Monograph 25, Section 6, 1968).", "An index that is measured with visible or near-infrared light lies above its long-wavelength limit, and the more so the nearer the light is to the gap."], "ground_state": {"method": "r²SCAN+U", "program": "dft", "energy_above_hull_meV_per_atom": 0, "magnetic_order": "antiferromagnetic"}, "run_times": {"this_property": ["HSE06 single point (20 atoms, 8 k-points, spin-polarised): 26 s on 16 vCPUs (AMD EPYC).", "HSE06 DFPT permittivity and Born charges with their ground state (20 atoms, 8 k-points, further k-points of its own for the field's response, spin-polarised): 2.6 min on 32 vCPUs (AMD EPYC).", "Together these used 90 vCPU-minutes."]}}